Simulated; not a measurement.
{"material": "amorphous B₇₃Si₂₇ at 2.419 g/cm³", "family": "covalent amorphous films", "design": {"base": "B", "second": "Si", "second_percent": 27, "third": null, "third_percent": 0, "fourth": null, "fourth_percent": 0, "packing": 101}, "nominal_atomic_percent": {"B": 73.0, "Si": 27.0}, "method": "One cell of this glass, which learned potentials quenched from the melt and DFT then relaxed. One cell's values scatter about the glass's. Springs hindered gas molecules from forming while it was hot, and where there is Si they also hinder any O from bonding to C or H. The density is an input. So fast a quench leaves far more dangling bonds than a real film has, and the composition may really crystallise or unmix. VASP then calculated the cells in r²SCAN+rVV10 at one k-point, without spin. A cell counts as relaxed if no force is over 0.15 eV/Å. A learned potential proposes how the ions follow a strain or a field, and directions in which it slides are pinned. That can leave one cell's modulus a fifth too high. The moduli are Voigt's averages, an upper bound. Neighbours are counted within 0.4 Å of the sum of their covalent radii but not across four-membered rings, and their means are over the atoms other than hydrogen. The mean bond length averages each kind of bond's median, and leaves out bonds to hydrogen. The formation energy is from the elements' crystals and molecules, whose runs had their own cutoff and k-meshes, with no correction. The electrons' responses are plain r²SCAN's. The spectrum is of independent electrons on a finer mesh, with the empty bands raised by HSE06's shift. The index is at 633 nm, from ε∞ in a finite field, with that spectrum's dispersion. A defect's absorption can pull a cell's index below √ε∞.", "check_against_measurements": {"summary": "Against measurements on deposited films, at their measured densities, this method's mean error, and its root-mean-square error in a change, were: Young's modulus 15% high and 31% (9 cases, and 4 with no value); index 31% high and 76% (10 cases, and 7 with no value); dielectric constant κ 4% low and 23% (13 cases, and 1 with no value). Over amorphous materials of all sorts, they were 1% high and 2% for 50 bond lengths, and 1% high and 13% for 53 coordination numbers. The index did no better than predicting no change. No formation energy or thermal conductivity was compared.", "properties": {"Young's modulus": {"bar": "missed, with an error in a change of 31%, against a bar of 22% and 143% for predicting no change", "least_change_taken_as_resolved": "37%"}, "dielectric constant κ": {"bar": "missed, with an error in a change of 23%, against a bar of 15% and 40% for predicting no change", "least_change_taken_as_resolved": "27%"}, "mean bond length": {"bar": "missed, with an error in a change of 2.7% among films, against a bar of 2% and 22% for predicting no change", "least_change_taken_as_resolved": "4%"}, "mean coordination number": {"bar": "missed, with an error in a change of 13% (15% among films), against a bar of 10% and 69% for predicting no change", "least_change_taken_as_resolved": "17%"}}, "failed": {"refractive index": "an error in a change of 76%, against a bar of 3.5% and 18% for predicting no change"}}, "atoms_in_the_cell": {"B": 72, "Si": 27}, "density_g_per_cm3": 2.419, "youngs_modulus_gpa": 195.556, "mean_coordination": 5.313, "mean_bond_length_angstrom": 1.92, "formation_energy_ev_per_atom": 0.283, "pressure_gpa": -0.723, "bulk_modulus_gpa": 135.555, "shear_modulus_gpa": 77.628, "hse06_gap_between_levels_at_gamma_ev": 0.471, "failures": ["It gave no response to a field. The electrons didn't reach self-consistency."], "structure_from_the_learned_potential": {"cubic_cell_side_angstrom": 10.179, "positions_angstrom": {"B": [[1.063, 4.806, 7.251], [5.184, 5.966, 4.769], [8.262, 7.371, 6.887], [5.786, 1.934, 5.39], [0.351, 0.778, 8.266], [5.506, 9.009, 4.196], [8.697, 8.913, 4.17], [6.629, 8.42, 8.75], [4.196, 1.209, 5.235], [10.006, 9.387, 1.414], [7.109, 9.754, 4.325], [4.584, 4.902, 7.345], [7.016, 0.684, 5.681], [5.055, 2.725, 9.219], [8.502, 0.915, 6.373], [3.942, 4.112, 8.843], [1.637, 6.084, 5.989], [6.667, 5.041, 5.073], [2.922, 3.416, 1.383], [9.55, 2.21, 8.836], [9.575, 4.478, 7.068], [0.902, 9.81, 2.782], [9.147, 7.647, 5.378], [2.286, 6.028, 2.524], [5.669, 4.014, 8.283], [0.693, 7.948, 5.435], [0.703, 7.595, 8.401], [8.175, 7.957, 9.389], [1.061, 2.148, 9.147], [5.887, 0.203, 3.156], [3.448, 4.86, 0.16], [8.781, 0.916, 8.086], [1.724, 0.429, 9.192], [0.074, 5.763, 8.531], [9.566, 0.269, 5.211], [5.069, 1.693, 3.766], [4.252, 0.074, 3.797], [3.243, 10.046, 8.622], [3.994, 7.283, 9.956], [8.395, 9.044, 2.235], [9.909, 8.372, 6.984], [9.24, 7.26, 8.335], [5.409, 0.612, 6.445], [6.197, 9.3, 5.844], [4.42, 9.626, 5.521], [3.103, 6.393, 0.989], [1.668, 6.309, 7.778], [4.351, 3.476, 0.415], [2.736, 9.893, 0.192], [5.505, 8.008, 9.998], [6.738, 8.167, 7.043], [3.35, 7.404, 2.384], [6.81, 1.356, 4.067], [0.381, 4.795, 5.594], [7.553, 4.565, 3.619], [2.421, 4.316, 2.794], [0.176, 6.361, 4.868], [9.121, 2.059, 1.634], [5.823, 9.69, 9.725], [9.779, 10.096, 6.997], [5.846, 5.003, 3.555], [2.858, 8.192, 0.719], [1.538, 7.777, 6.879], [9.906, 8.51, 2.885], [8.658, 0.342, 1.266], [0.294, 9.273, 4.379], [8.58, 5.766, 7.725], [9.89, 2.893, 0.14], [0.242, 0.902, 1.798], [4.12, 9.052, 9.794], [6.843, 7.046, 9.834], [2.031, 4.976, 1.14]], "Si": [[1.856, 1.676, 0.848], [7.964, 9.959, 9.495], [2.835, 9.405, 2.594], [3.556, 6.356, 8.276], [0.403, 6.636, 2.947], [8.436, 2.786, 7.076], [8.085, 2.67, 3.267], [1.301, 3.464, 4.3], [6.277, 3.58, 6.377], [8.126, 3.886, 0.483], [4.702, 3.453, 2.677], [6.519, 0.386, 1.281], [0.261, 4.855, 0.201], [8.528, 5.666, 5.607], [7.088, 5.257, 8.97], [3.466, 5.128, 5.499], [6.181, 2.655, 0.773], [2.891, 2.634, 5.8], [3.259, 8.779, 6.99], [2.235, 3.308, 7.93], [5.238, 7.291, 3.143], [0.124, 1.511, 3.765], [8.53, 5.572, 2.142], [7.205, 7.455, 1.646], [4.939, 0.902, 8.404], [0.956, 8.739, 10.058], [5.243, 6.914, 6.57]]}}, "structure_relaxed_by_dft": {"cubic_cell_side_angstrom": 10.179, "positions_angstrom": {"B": [[1.062, 4.76, 7.26], [5.259, 5.981, 4.855], [8.256, 7.414, 6.919], [5.802, 1.956, 5.355], [0.357, 0.858, 8.212], [5.478, 8.996, 4.228], [8.663, 8.924, 4.143], [6.593, 8.472, 8.724], [4.199, 1.234, 5.245], [9.995, 9.373, 1.419], [7.075, 9.731, 4.308], [4.744, 4.978, 7.396], [7.038, 0.686, 5.639], [5.032, 2.729, 9.252], [8.516, 0.94, 6.361], [3.958, 4.108, 8.783], [1.676, 5.999, 6.043], [6.756, 5.032, 5.024], [2.932, 3.388, 1.369], [9.558, 2.19, 8.834], [9.582, 4.492, 7.088], [0.872, 9.829, 2.814], [9.167, 7.71, 5.374], [2.218, 6.01, 2.502], [5.712, 3.936, 8.291], [0.682, 8.0, 5.468], [0.727, 7.563, 8.406], [8.165, 8.002, 9.29], [1.073, 2.13, 9.171], [5.833, 0.169, 3.145], [3.539, 4.894, 0.178], [8.767, 0.936, 8.045], [1.693, 0.354, 9.14], [0.055, 5.734, 8.499], [9.587, 0.331, 5.191], [5.059, 1.697, 3.754], [4.226, 0.073, 3.846], [3.256, 9.952, 8.62], [4.007, 7.262, 10.043], [8.368, 9.081, 2.246], [9.908, 8.375, 6.991], [9.269, 7.283, 8.316], [5.425, 0.652, 6.458], [6.196, 9.327, 5.843], [4.439, 9.657, 5.544], [3.158, 6.388, 1.08], [1.675, 6.28, 7.794], [4.454, 3.548, 0.554], [2.708, 9.864, 0.158], [5.504, 8.055, 9.981], [6.732, 8.206, 7.041], [3.317, 7.409, 2.465], [6.787, 1.338, 4.025], [0.405, 4.806, 5.574], [7.511, 4.55, 3.477], [2.385, 4.298, 2.756], [0.177, 6.374, 4.902], [9.157, 2.067, 1.568], [5.795, 9.738, 9.708], [9.808, 10.111, 6.974], [5.802, 5.071, 3.557], [2.878, 8.227, 0.784], [1.612, 7.706, 6.82], [9.881, 8.517, 2.897], [8.65, 0.318, 1.226], [0.268, 9.277, 4.409], [8.542, 5.776, 7.684], [9.825, 2.902, 0.146], [0.256, 0.89, 1.735], [4.086, 9.0, 9.827], [6.834, 7.087, 9.8], [2.059, 4.96, 1.075]], "Si": [[1.925, 1.578, 0.82], [7.899, 10.007, 9.46], [2.79, 9.338, 2.765], [3.49, 6.172, 8.485], [0.376, 6.639, 2.988], [8.47, 2.829, 7.111], [7.989, 2.656, 3.129], [1.262, 3.459, 4.249], [6.352, 3.564, 6.356], [8.088, 3.946, 0.4], [4.694, 3.47, 2.689], [6.533, 0.344, 1.308], [0.271, 4.835, 0.165], [8.529, 5.727, 5.61], [7.066, 5.299, 8.941], [3.524, 5.096, 5.577], [6.204, 2.617, 0.783], [2.869, 2.636, 5.771], [3.336, 8.689, 6.958], [2.262, 3.264, 7.933], [5.244, 7.264, 3.129], [0.029, 1.564, 3.686], [8.547, 5.62, 2.091], [7.186, 7.482, 1.643], [4.925, 0.909, 8.415], [0.965, 8.697, 10.067], [5.213, 6.925, 6.738]]}}, "run_times": ["melt and quenches on learned NEPs in LAMMPS, and an anneal on PET-MAD-S 1.6, 6 runs (99 to 101 atoms): 4,695 to 5,380 s each on 4 vCPUs (AMD EPYC).", "r²SCAN+rVV10 relaxation in VASP, 6 runs (99 to 101 atoms): 274 to 701 s each on 16 vCPUs (AMD EPYC, Intel Xeon).", "r²SCAN response to a field in VASP, with no result, 3 runs: 3,795 to 5,031 s each on 16 vCPUs (AMD EPYC, Intel Xeon).", "r²SCAN+rVV10 elastic constants in VASP, 6 runs (99 to 101 atoms): 575 to 863 s each on 16 vCPUs (AMD EPYC, Intel Xeon).", "HSE06 levels in VASP, 4 runs (99 to 101 atoms): 40 to 62 s each on 16 vCPUs (AMD EPYC, Intel Xeon).", "r²SCAN optical spectrum in VASP, 4 runs (99 to 101 atoms): 208 to 268 s each on 16 vCPUs (AMD EPYC, Intel Xeon).", "r²SCAN response to a field in VASP (101 atoms): 1,155 s on 16 vCPUs (AMD EPYC).", "r²SCAN+rVV10 force constants in VASP (101 atoms): 373 s on 16 vCPUs (Intel Xeon)."]}